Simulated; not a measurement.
{"material": "amorphous SiO₂/largely crystalline HfO₂ with an oxide layer of 75% Ca and 25% Ti", "family": "dipole layers between amorphous silica and largely crystalline hafnia", "design": {"dopant": "Ti", "codopant": "Ca", "share": 75}, "added_cations_1e14_per_cm2": {"Ca": 5.44, "Ti": 1.81}, "method": "Learned potentials made this structure. NEP89 quenched the two films, and PET-MAD relaxed them, and then, with every mass set to 25 u, melted the middle of the stack at 5000 K, held it at 3200 K for 4.5 ps, cooled it to 1400 K in 9 ps and then to 100 K, and relaxed it. r²SCAN at 500 eV (PAW, Γ point, dipole correction) then relaxed it for up to 12 steps, towards 0.12 eV/Å. Atoms tagged 0 stayed where the potentials put them, and those tagged 2 moved as one body. The undoped stacks' and crystalline oxides' values were calculated beforehand in the DFT code, with the same PAW files. A threshold shift is the vacuum step of a blank, which is the same stack with a layer of HfO₂, less this stack's.", "check_against_measurements": "This method missed its check: for six elements, differences between mean shifts were 0.32 V off, where 0.25 was allowed and predicting no change gives 0.44. That supports a large change's direction, and not its size. The other quantities are unchecked. No measured shift was compared for Ca. Measured with Ti alone, in other stacks: about +0.25 V for 1 nm of its oxide (Maeng et al., Applied Physics Letters 96, 082905, 2010).", "limits": "There is no silicon channel, gate metal or fixed charge, and the layer was put at the interface by hand. The potentials have no explicit long-range electrostatics. PET-MAD's energies favour large dipoles more than r²SCAN's do, so it probably exaggerates differences between layers. The slab's free faces can set its gap. The melt's height is fixed by an assumed volume for each oxide, which the added thickness mostly repeats.", "note": "This is one small glass. Its step scatters from glass to glass by 0.6 to 1.2 V, depending on the layer, so only the mean of many is a prediction. A state's shares are as the DFT code divides it among the atoms, and another division would give other shares.", "zero_of_the_shifts": "The blank only adds HfO₂ to HfO₂, which should shift nothing, yet its vacuum step lies 0.26 ± 0.05 V from that of the stack with no layer, for an unknown cause. So the zero of these shifts is unsure by about that much, and those from the blank were mostly more negative than the measured ones.", "threshold_shift_of_all_cells_V": {"mean": -0.563, "standard_error": 0.072, "cells": 128, "mean_from_the_stack_with_no_layer": -0.298}, "r2SCAN": {"vacuum_step_hafnia_less_silica_eV": -0.462, "slab_gap_eV": 2.997, "highest_filled_state_shares": {"Si": 0.0, "O": 0.95, "Hf": 0.05, "Ca": 0.0, "Ti": 0.0}, "lowest_empty_state_shares": {"Si": 0.03, "O": 0.21, "Hf": 0.0, "Ca": 0.0, "Ti": 0.76}, "threshold_shift_V": -0.956, "largest_force_left_eV_per_angstrom": 2.614, "dopants": {"Ca": {"effective_coordination_number": 4.69, "oxygen_bond_angstrom": 2.342, "share_of_its_oxygens_on_Si": 0.68, "share_of_its_oxygens_on_Hf": 0.41}, "Ti": {"effective_coordination_number": 3.78, "oxygen_bond_angstrom": 1.826, "share_of_its_oxygens_on_Si": 0.88, "share_of_its_oxygens_on_Hf": 0.12}}, "Si_O_Si_bridges": 40, "oxygens_on_one_Si": 16, "O_O_bonds": 0}, "structure_from_the_learned_potentials": {"cell_angstrom": [10.5, 10.5, 29.0], "elements": "Si O O Si Si Si Si O O Si Si O Si O O O O O O Si O O Si O O O O Si O Si O Si O O O O O O Si O O O Si O Si O Si Si O Si O Si Si O O Si O O O O O O O Si O Si O O O O O O O O O Hf Hf Hf O O O Hf O Hf O Hf O Hf Hf Hf O O O Hf O O Hf Hf O O Hf Hf O O O Hf O O Hf O O Hf O O O O O Hf Hf O O Hf O O Hf O O Hf Hf O O O O O O O O O O O Hf O O O Ca O O Ca O O Ca O O Ca Ti Ca O O O O Ca Ti", "tags": "000110000011010101110110011001011111011101001111100011011110010010101010121212222212222122112112112121211122111211212122112212222111211211211122111111111111111111", "positions_angstrom": [[0.76, 0.581, 6.094], [4.452, 4.374, 8.26], [8.65, 3.185, 6.983], [5.187, 4.347, 11.894], [9.782, 3.619, 10.624], [4.683, 7.5, 6.794], [5.706, 1.906, 6.187], [0.191, 9.733, 6.801], [2.17, 0.05, 5.442], [8.631, 1.666, 6.394], [6.808, 7.008, 11.035], [5.962, 8.319, 11.48], [9.533, 9.768, 7.943], [2.468, 1.514, 13.273], [4.379, 6.017, 6.181], [0.693, 3.542, 11.293], [1.183, 1.844, 7.019], [1.592, 0.338, 11.163], [8.89, 2.221, 10.365], [8.712, 7.417, 13.326], [5.341, 3.475, 5.922], [6.86, 0.344, 11.315], [4.236, 5.378, 14.864], [3.704, 10.429, 7.697], [3.813, 7.754, 8.149], [4.912, 9.767, 9.566], [1.985, 6.602, 12.845], [9.352, 4.511, 7.587], [2.787, 3.875, 6.283], [2.801, 0.28, 12.365], [4.206, 8.718, 5.803], [8.973, 4.558, 13.415], [10.139, 9.992, 9.438], [7.367, 4.954, 19.649], [9.608, 6.062, 13.752], [5.926, 9.732, 13.6], [7.197, 1.58, 5.644], [8.225, 7.128, 11.807], [3.599, 3.437, 9.368], [5.96, 5.699, 11.482], [8.646, 0.603, 7.636], [3.908, 4.09, 10.863], [1.56, 3.396, 7.231], [2.054, 3.38, 8.776], [3.603, 8.696, 9.421], [4.576, 4.469, 13.429], [2.167, 7.901, 11.998], [9.218, 2.027, 14.601], [2.137, 9.329, 9.125], [7.62, 7.162, 7.942], [9.89, 1.242, 5.401], [4.726, 0.668, 8.727], [5.752, 9.862, 11.981], [4.299, 0.08, 11.838], [8.622, 8.436, 7.939], [1.007, 9.655, 10.19], [7.093, 6.901, 9.452], [4.026, 1.86, 9.605], [4.379, 6.986, 14.537], [9.582, 4.357, 9.183], [0.354, 4.46, 6.952], [0.787, 8.393, 11.2], [4.675, 0.869, 5.467], [4.265, 4.461, 6.636], [9.377, 8.803, 13.652], [3.661, 10.243, 6.072], [3.365, 7.928, 10.848], [8.454, 5.859, 7.358], [2.387, 9.26, 13.01], [5.608, 1.663, 7.804], [7.601, 4.463, 14.206], [6.298, 7.531, 7.055], [1.726, 6.678, 17.876], [6.42, 1.456, 23.597], [4.678, 4.91, 19.883], [4.982, 1.454, 22.071], [5.968, 1.453, 18.374], [10.237, 4.95, 22.067], [6.094, 10.203, 21.784], [8.864, 4.948, 23.535], [3.568, 6.71, 21.592], [10.232, 1.454, 22.068], [1.878, 10.304, 17.891], [4.979, 8.456, 22.077], [3.566, 10.208, 21.589], [7.567, 10.203, 23.169], [8.826, 3.194, 21.584], [3.218, 6.743, 19.459], [7.57, 6.702, 23.169], [7.57, 3.199, 23.167], [9.969, 1.456, 19.937], [0.202, 8.372, 16.195], [3.608, 8.46, 23.549], [0.688, 4.898, 18.34], [7.066, 3.233, 17.851], [8.82, 6.704, 21.584], [3.298, 10.214, 19.462], [8.546, 10.194, 19.46], [1.168, 8.455, 23.596], [2.166, 4.964, 19.75], [2.317, 6.704, 23.174], [8.503, 3.235, 19.43], [6.103, 3.202, 21.776], [7.208, 10.279, 17.887], [7.066, 6.64, 17.799], [3.283, 3.2, 19.463], [0.853, 3.202, 21.776], [6.425, 4.95, 23.597], [0.715, 1.502, 18.329], [4.582, 6.756, 18.006], [5.383, 4.911, 15.942], [2.319, 3.202, 23.17], [7.903, 1.856, 15.478], [2.202, 8.487, 19.627], [0.846, 6.704, 21.783], [4.7, 8.488, 19.939], [0.844, 10.205, 21.783], [8.518, 6.636, 19.387], [2.315, 10.205, 23.173], [8.86, 8.454, 23.539], [4.621, 3.081, 17.952], [5.905, 8.471, 18.24], [3.61, 1.455, 23.545], [3.575, 3.201, 21.588], [5.785, 4.927, 18.183], [6.095, 6.705, 21.785], [1.173, 4.952, 23.596], [10.231, 8.455, 22.069], [4.986, 4.952, 22.072], [9.937, 8.38, 19.727], [9.947, 4.939, 19.959], [7.426, 8.419, 19.609], [8.816, 10.205, 21.582], [4.719, 1.47, 19.968], [9.97, 3.494, 14.213], [6.42, 8.453, 23.599], [1.852, 3.205, 17.928], [9.882, 3.191, 17.958], [1.168, 1.458, 23.598], [4.703, 10.273, 18.021], [0.728, 8.597, 18.07], [2.172, 1.468, 19.763], [3.614, 4.953, 23.541], [8.86, 1.449, 23.542], [6.137, 3.016, 14.876], [7.413, 7.263, 14.337], [8.744, 1.546, 13.043], [8.154, 5.792, 16.038], [6.162, 3.042, 11.972], [9.864, 10.351, 17.937], [1.684, 7.086, 15.075], [6.039, 8.682, 16.176], [2.704, 5.025, 15.123], [8.882, 9.866, 15.94], [5.811, 8.172, 14.578], [1.97, 3.815, 13.078], [8.762, 4.244, 11.83], [7.433, 1.481, 19.761], [10.312, 0.954, 15.051], [9.63, 6.157, 17.741], [0.115, 10.485, 13.089], [7.663, 1.948, 11.629]]}, "structure_after_r2SCAN": {"cell_angstrom": [10.5, 10.5, 29.0], "elements": "Si O O Si Si Si Si O O Si Si O Si O O O O O O Si O O Si O O O O Si O Si O Si O O O O O O Si O O O Si O Si O Si Si O Si O Si Si O O Si O O O O O O O Si O Si O O O O O O O O O Hf Hf Hf O O O Hf O Hf O Hf O Hf Hf Hf O O O Hf O O Hf Hf O O Hf Hf O O O Hf O O Hf O O Hf O O O O O Hf Hf O O Hf O O Hf O O Hf Hf O O O O O O O O O O O Hf O O O Ca O O Ca O O Ca O O Ca Ti Ca O O O O Ca Ti", "tags": "000110000011010101110110011001011111011101001111100011011110010010101010121212222212222122112112112121211122111211212122112212222111211211211122111111111111111111", "positions_angstrom": [[0.76, 0.581, 6.094], [4.452, 4.374, 8.26], [8.65, 3.185, 6.983], [5.244, 4.243, 11.768], [9.814, 3.607, 10.612], [4.683, 7.5, 6.794], [5.706, 1.906, 6.187], [0.191, 9.733, 6.801], [2.17, 0.05, 5.442], [8.631, 1.666, 6.394], [6.698, 7.012, 11.017], [5.932, 8.361, 11.59], [9.533, 9.768, 7.943], [2.444, 1.261, 13.5], [4.379, 6.017, 6.181], [0.754, 3.467, 11.194], [1.183, 1.844, 7.019], [1.48, 0.282, 11.334], [8.931, 2.21, 10.341], [8.605, 7.56, 13.259], [5.341, 3.475, 5.922], [6.906, 0.393, 11.29], [4.095, 5.308, 14.463], [3.704, 10.429, 7.697], [3.813, 7.754, 8.149], [4.942, 9.76, 9.564], [1.86, 6.462, 12.741], [9.352, 4.511, 7.587], [2.787, 3.875, 6.283], [2.732, 0.157, 12.399], [4.206, 8.718, 5.803], [8.812, 4.649, 13.417], [10.142, 9.975, 9.43], [6.554, 4.857, 19.184], [9.418, 6.171, 13.786], [5.914, 9.928, 13.548], [7.197, 1.58, 5.644], [8.082, 7.01, 11.829], [3.596, 3.413, 9.334], [5.839, 5.698, 11.397], [8.646, 0.603, 7.636], [3.904, 4.016, 10.822], [1.56, 3.396, 7.231], [2.054, 3.38, 8.776], [3.598, 8.697, 9.43], [4.523, 4.186, 13.264], [2.16, 7.753, 11.917], [9.124, 2.098, 14.584], [2.181, 9.448, 9.252], [7.62, 7.162, 7.942], [9.89, 1.242, 5.401], [4.726, 0.668, 8.727], [5.739, 9.983, 11.92], [4.232, 0.109, 11.786], [8.622, 8.436, 7.939], [0.957, 9.648, 10.283], [7.03, 6.958, 9.443], [3.995, 1.835, 9.583], [4.427, 6.742, 13.796], [9.582, 4.357, 9.183], [0.354, 4.46, 6.952], [0.816, 8.261, 11.112], [4.675, 0.869, 5.467], [4.265, 4.461, 6.636], [9.196, 9.007, 13.253], [3.661, 10.243, 6.072], [3.398, 7.823, 10.801], [8.454, 5.859, 7.358], [2.475, 9.077, 12.977], [5.608, 1.663, 7.804], [7.351, 4.541, 14.032], [6.298, 7.531, 7.055], [1.007, 6.526, 17.339], [5.513, 1.407, 23.168], [3.808, 4.892, 19.472], [4.075, 1.406, 21.642], [5.095, 1.378, 17.977], [9.33, 4.901, 21.638], [5.187, 10.155, 21.355], [7.958, 4.9, 23.106], [2.661, 6.661, 21.162], [9.325, 1.405, 21.639], [1.038, 10.219, 17.486], [4.072, 8.407, 21.648], [2.659, 10.159, 21.159], [6.66, 10.154, 22.74], [7.919, 3.146, 21.154], [2.42, 6.657, 19.015], [6.663, 6.654, 22.74], [6.663, 3.151, 22.738], [9.089, 1.414, 19.385], [-0.002, 8.638, 15.556], [2.701, 8.411, 23.12], [-0.136, 4.874, 17.939], [6.274, 3.064, 17.342], [7.913, 6.656, 21.155], [2.394, 10.162, 19.028], [7.707, 10.151, 19.029], [0.261, 8.406, 23.167], [1.29, 4.921, 19.357], [1.41, 6.656, 22.744], [7.688, 3.141, 18.982], [5.196, 3.154, 21.346], [6.352, 10.226, 17.419], [6.292, 6.666, 17.533], [2.412, 3.146, 19.027], [-0.054, 3.153, 21.347], [5.518, 4.902, 23.168], [-0.113, 1.434, 17.705], [3.803, 6.667, 17.569], [5.149, 4.991, 15.668], [1.412, 3.153, 22.741], [7.631, 1.686, 15.033], [1.314, 8.37, 19.13], [-0.061, 6.655, 21.354], [3.796, 8.403, 19.504], [-0.063, 10.157, 21.353], [7.705, 6.689, 19.045], [1.408, 10.157, 22.744], [7.953, 8.406, 23.11], [3.826, 3.078, 17.565], [5.06, 8.429, 17.864], [2.703, 1.406, 23.116], [2.668, 3.152, 21.158], [5.013, 4.887, 17.828], [5.188, 6.656, 21.356], [0.266, 4.903, 23.167], [9.324, 8.406, 21.64], [4.079, 4.903, 21.643], [9.074, 8.377, 19.395], [9.063, 4.924, 19.51], [6.539, 8.444, 19.271], [7.909, 10.156, 21.153], [3.809, 1.415, 19.541], [9.73, 3.634, 14.35], [5.513, 8.405, 23.17], [1.01, 3.21, 17.485], [9.016, 3.277, 17.466], [0.26, 1.409, 23.168], [3.841, 10.208, 17.616], [-0.094, 8.455, 17.6], [1.296, 1.429, 19.243], [2.707, 4.904, 23.112], [7.953, 1.4, 23.113], [5.934, 2.97, 14.897], [7.334, 7.625, 14.364], [9.149, 1.481, 13.04], [7.43, 5.89, 15.806], [6.308, 3.023, 11.765], [9.003, 10.131, 17.464], [1.19, 6.694, 14.905], [5.168, 8.462, 15.775], [2.599, 4.935, 14.823], [8.019, 9.889, 15.459], [5.511, 8.181, 14.137], [2.045, 3.596, 12.899], [8.835, 4.2, 11.854], [6.544, 1.416, 19.348], [10.142, 1.296, 15.566], [8.976, 6.532, 17.405], [0.549, 10.071, 14.204], [7.867, 1.906, 11.712]]}, "run_times": ["melt and quench of 2 cells with the learned potential PET-MAD, 64 runs (162 atoms): 3,599 to 6,695 s each on 4 vCPUs (AMD EPYC, Intel Xeon).", "r²SCAN relaxation, 128 runs (162 atoms): 122 to 796 s each on 16 vCPUs (AMD EPYC, Intel Xeon).", "HSE06 single point, 4 runs (162 atoms): 448 to 781 s each on 16 vCPUs (AMD EPYC, Intel Xeon)."]}